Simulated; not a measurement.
{"formula": "Cd(CH4N2S)2(SCN)2·2H2O", "space_group": "P-1", "property": "a calculation that gave no result", "of": {"calculation": "band gap's change with temperature"}, "method": {"name": "the non-adiabatic theory of Allen, Heine and Cardona, with r²SCAN's electrons and harmonic phonons from displaced atoms in a supercell", "program": "VASP 6.6.1, and our DFT code for the ground state and the response to a field"}, "notes": ["The remaining notes are on the crystal's structure and ground state.", "The gap in r²SCAN+rVV10 is typically 20 to 30% too narrow, by our tests."], "structure": {"cell": {"a": 5.76, "b": 7.15, "c": 8.66, "alpha": 75.14, "beta": 77.95, "gamma": 89.74}, "sites": [["Cd", "1a", 0, 0, 0], ["C", "2i", 0.0767, 0.2039, 0.5646], ["C", "2i", 0.4949, 0.2272, 0.0258], ["O", "2i", 0.3088, 0.5721, 0.6831], ["N", "2i", 0.1527, 0.8458, 0.4002], ["N", "2i", 0.1701, 0.3281, 0.4224], ["N", "2i", 0.3062, 0.1471, 0.0765], ["H", "2i", 0.0651, 0.3797, 0.3423], ["H", "2i", 0.2255, 0.9452, 0.2947], ["H", "2i", 0.2567, 0.7861, 0.4793], ["H", "2i", 0.2858, 0.593, 0.7922], ["H", "2i", 0.3061, 0.4312, 0.6999], ["H", "2i", 0.3475, 0.3639, 0.39], ["S", "2i", 0.2424, 0.6621, 0.0414], ["S", "2i", 0.2591, 0.1133, 0.6981]], "relaxed_in": "r²SCAN+rVV10", "starting_structure": "a measured one from the Crystallography Open Database"}, "ground_state": {"method": "r²SCAN+rVV10", "program": "our DFT code", "energy_above_hull_meV_per_atom": 88, "magnetic_order": "none"}, "notes_on_the_results": {"notes": ["In r²SCAN a phonon branch is imaginary or nearly so between the wave vectors that were calculated. Either the crystal is close to a distortion or the interpolation fails, and harmonic averages can't be trusted. A second run, in a wider supercell, could outlast the 20 hours that a run is given here.", "The vibrations are calculated without rVV10, in the cell that was relaxed with it, so this may come from the calculation and not from the crystal.", "The remaining notes are on the crystal's structure and ground state.", "Its volume ends 5% smaller than in the measured structure from which it began. The calculation leaves out thermal and zero-point expansion."]}, "run_times": {"this_calculation": ["Our DFT code, r²SCAN single point (29 atoms, 36 k-points): 7 s on 16 vCPUs (AMD EPYC).", "Our DFT code, r²SCAN DFPT permittivity and Born charges with their ground state (29 atoms, 36 k-points, further k-points of its own for the field's response): 16 s on 16 vCPUs (AMD EPYC).", "The learned potential PET-OMAD, relaxation, and quasi-harmonic phonons in supercells (29-atom unit cell): 4.8 min on 16 vCPUs (Intel Xeon).", "The learned potential PET-MAD, relaxation, and quasi-harmonic phonons in supercells (29-atom unit cell): 10 min on 16 vCPUs (AMD EPYC)."]}}